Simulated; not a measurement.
{"property": "adsorption energy", "adsorbate": "CF2", "adsorbate_name": "difluorocarbene", "adsorbate_formula": "CF2", "surface": "bare Nb(110)", "series": ["Adsorption of CF2 on the close-packed faces of bare metals, changing the metal"], "definition": "The energy of the slab with one adsorbate, less those of the relaxed clean slab and the free adsorbate, so that a negative one means binding. It has no zero-point, thermal or spin–orbit term.", "method": "Plane-wave PAW DFT, with a dipole correction and Gaussian smearing of 0.2 eV, extrapolated to none. r²SCAN+rVV10 relaxed the slabs at a cutoff of 570 eV with a Γ-centred 3×3 mesh. rev-vdW-DF2 and vdW-DF2 each relaxed the lowest structure and its references again, with no search of its own (so a looser form may be lower in it) and with the slab scaled to its own lattice, at 510 eV (570 for vdW-DF2). The free adsorbate is in a box, at Γ with 0.01 eV of smearing. The DFT code's cutoffs are the middle of a smooth edge, and its single points have its search for lower electronic states. The slab's runs have no spin.", "slab": "The slab was cut from the bulk crystal, with 4 atomic layers. The lowest 2 are held at the bulk's places. Its cell has 64 Nb, and one adsorbate on one side, which is 0.81 per nm².", "search": "The learned potential PET-MAD with D3 and another learned potential proposed poses from 208 starts and 24 further moves. DFT took a few steps in 11 trials, and went on to relax 3. The search was for the whole molecule, and didn't look for its reactions, whose products may lie much lower. Starts were put in contact, so a barrier may lie between the gas and a structure here.", "known_errors": "Against 21 measured energies of atoms, CH₃, CO and NO on late transition metals, most at a higher coverage than ours, r²SCAN+rVV10 failed our check. It missed them by 0.55 eV on average (23% of their mean), always binding too strongly, and changes between like cases by 0.14 eV (38%). The other methods' errors in the energies were 20% in rev-vdW-DF2, 8% in vdW-DF2 and 8% in RPBE. For CO and NO alone r²SCAN+rVV10's error was 51%, and it put CO on another site on 4 of 5 metals where it is measured on top. None of those adsorbates had F. Against the RPA on its own structures, on Cu, Ru, Mo and TiN, r²SCAN+rVV10 bound molecules more strongly by 0.42 eV on average (44%, in 38 cases), and atoms and radicals by 0.45 eV (12%, in 17). rev-vdW-DF2 did so by 21% and 13%. In 70 random cases, two searches that were at least as thorough as this one differed by over 0.05 eV in five (by up to 1.2 eV, or about 50%), and in a sixth only one of them found a minimum with the molecule whole. So a lower structure is missed in a few per cent or more. In 25 cases, 1.3 to 2 times the area moved the energy by 0.02 eV on average (1%), and 0.19 at most. On ten metallic faces two more held layers moved CO's and O's energies by 0.06 eV on average (2%), and by 0.13 at most.", "adsorption_energy_eV": {"r²SCAN+rVV10": -2.77, "rev-vdW-DF2": -2.53, "vdW-DF2": -2.2}, "agreement": "The 3 functionals agree on the sign. They span 0.57 eV, or 21% of r²SCAN+rVV10's value.", "lower_product_from_another_start": {"about": "So in r²SCAN+rVV10 the whole adsorbate is at best metastable. The barrier to this wasn't calculated and may be high, and other products may lie lower.", "binding": "It is split into CF (bonded to the surface's Nb) and F (bonded to the surface's Nb). Within the adsorbate 1 C–F bond opened.", "energy_from_the_same_zero_eV": {"r²SCAN+rVV10": -5.85, "rev-vdW-DF2": -5.35, "vdW-DF2": -5.14}}, "in_r²SCAN+rVV10": {"geometry": {"about": "A bond here is a distance within 0.4 Å of the sum of two covalent radii, or 0.3 Å with H.", "binding": "Its C is bonded to 3 Nb of the surface; 2 of its F are each bonded to 1 Nb of the surface.", "bonds_to_the_surface": {"adsorbate C (which had bonds to 2 F) to surface Nb": {"ang": [2.13, 2.43, 2.43], "bond_index_ICOBI": [0.77, 0.32, 0.32]}, "adsorbate F (which had bonds to 1 C) to surface Nb": {"ang": [2.35, 2.35], "bond_index_ICOBI": [0.15, 0.15]}}, "height_of_its_lowest_C_over_the_outermost_Nb_ang": 1.63, "its_most_changed_bonds_free_and_adsorbed_ang": {"C–F": [[1.305, 1.43], [1.305, 1.429]]}, "angles_free_and_adsorbed_deg": {"at its bonded C": [[104.5], [100.8]]}, "largest_move_in_the_slab_but_for_H_ang": {"Nb": 0.14}, "shortest_distance_to_its_periodic_images_ang": 10.3}, "parts_of_the_energy_eV": {"straining_the_slab": 0.18, "straining_the_adsorbate": 0.53, "joining_the_two_in_those_shapes": -3.48}, "rVV10's_term_within_the_whole_eV": -0.21, "bader_charges_e": {"net_on_the_adsorbate's_atoms": -1.08, "at_its_closest_bonds_before_and_after": {"adsorbate C (which had bonds to 2 F)": [1.37, 0.25], "adsorbate F (which had bonds to 1 C)": [-0.69, -0.67], "surface Nb": [-0.11, 0.39]}}, "dipole_of_the_free_adsorbate_debye": 0.68, "work_function_clean_and_covered_eV": [4.67, 4.69], "d_band_centre_of_the_clean_site_from_the_fermi_level_eV": {"Nb": 0.98}, "vibrations": {"about": "Harmonic and unscaled. The slab is fixed but for atoms bonded to the adsorbate (unless 6.5 or more times as heavy as their partner), so some modes are partly the slab's. The zero-point change is with all of it fixed. The adsorbed list has only modes with over 12% of their kinetic energy on the adsorbate. Modes against the surface are rough, and those under 100 cm⁻¹ aren't listed.", "free_per_cm": [1214, 1086, 669], "adsorbed_per_cm": [821, 717, 509, 301, 269, 219, 165, 152, 142, 132, 110, 109], "change_of_zero_point_energy_on_adsorption_eV": 0.01}, "structure": {"about": "In Å, from the slab's nearest atom, with z along the outward normal.", "cell_ang": [[11.411, 0.0, 0.0], [-3.804, 10.758, 0.0], [0.0, 0.0, 24.0]], "adsorbate": ["C 1.20 -0.84 1.55", "F 2.28 -0.26 2.28", "F 1.00 -2.06 2.28"], "nearest_atoms_of_the_slab": ["Nb 0.00 0.00 0.00", "Nb 1.09 -2.74 0.03", "Nb 2.95 -0.11 0.03", "Nb 3.93 -2.78 -0.12", "Nb -1.85 -2.71 -0.13", "Nb 1.94 2.65 -0.13", "Nb 1.96 -1.39 -2.28", "Nb 1.97 -5.43 -0.10", "Nb 5.78 -0.05 -0.10", "Nb 1.02 1.31 -2.31"]}}, "as_the_other_functionals_relaxed_it": {"rev-vdW-DF2": {"lattice_longer_by_percent": 0.0, "bond_from_its_C_to_Nb_ang": 2.14}, "vdW-DF2": {"lattice_longer_by_percent": 2.6, "bond_from_its_C_to_Nb_ang": 2.16}}, "orbital_levels_from_the_vacuum_eV": {"about": "An empty level within 1.2 eV of the vacuum is left out.", "r²SCAN+rVV10": {"free_adsorbate": {"highest_filled": -7.59, "lowest_empty": -3.33}}}, "runs_below": "They are those on the slab with its adsorbate, and any that ran out of memory. The references' had like inputs, and are left out with their warnings. The first steps were stopped after six on purpose, which the DFT code can call a failure.", "run_times": ["relaxations with a learned potential, and not DFT (67 atoms): 24 s on one shared H100.", "search for poses with the learned potential PET-MAD-S 1.6.0 and D3 (67 atoms): 421 s on 16 vCPUs (AMD EPYC).", "r²SCAN+rVV10 first steps from several poses in the DFT code, 4 runs (67 atoms): 600 to 1,930 s each on 8 vCPUs (AMD EPYC, Intel Xeon).", "r²SCAN+rVV10 relaxation, 2 runs (67 atoms): 349 to 1,541 s each on 8 vCPUs (AMD EPYC, Intel Xeon).", "r²SCAN+rVV10 forces at displaced structures, for vibrations, in the DFT code (67 atoms): 6,132 s on 8 vCPUs (Intel Xeon).", "run in the DFT code that needed more memory: 683 s on 8 vCPUs (Intel Xeon).", "r²SCAN+rVV10 single point (67 atoms): 396 s on 16 vCPUs (Intel Xeon).", "r²SCAN+rVV10 single point (67 atoms): 705 s on 8 vCPUs (Intel Xeon).", "rev-vdW-DF2 relaxation, 2 runs (67 atoms): 399 to 408 s each on 8 vCPUs (Intel Xeon).", "rev-vdW-DF2 single point, 2 runs (67 atoms): 181 to 189 s each on 8 vCPUs (Intel Xeon).", "vdW-DF2 relaxation, 2 runs (67 atoms): 511 to 597 s each on 8 vCPUs (Intel Xeon).", "vdW-DF2 single point, 2 runs (67 atoms): 196 to 219 s each on 8 vCPUs (Intel Xeon)."]}